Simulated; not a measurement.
{"formula": "Ca3Rh2Ge2", "space_group": "Pbcm", "property": "plasma frequency and Fermi velocity", "method": {"name": "r²SCAN", "program": "The DFT code and BoltzTraP2 26.3.1", "known_error": "In our tests on 28 metals, its plasma frequencies missed the measured ones by 13% in the median and were mostly too high, most of all in the magnets Fe and FeSn, at 1.7 and 2.6 times the measured."}, "notes": ["BoltzTraP2 interpolated the bands from 7820 irreducible k-points. The sums over the Fermi surface are at 300 K, without spin–orbit coupling. The plasma frequency is Drude's, unscreened. All electrons are taken to have one mean free path λ, which isn't calculated. Correlations that make electrons heavier are left out."], "values": {"plasma_frequency_eV": 1.83, "rms_fermi_velocity_1e5_m_per_s": 2.83, "resistivity_times_mean_free_path_1e-16_ohm_m2": 45.5, "lowest_plasma_frequency_eV": 1.05, "highest_plasma_frequency_eV": 2.24, "resistivity_times_mean_free_path_along_best_axis_1e-16_ohm_m2": 33.9, "resistivity_times_mean_free_path_along_worst_axis_1e-16_ohm_m2": 104}, "structure": {"cell": {"a": 5.727, "b": 7.763, "c": 13.516}, "sites": [["Ca", "4d", 0.1336, 0.2362, 0.25], ["Ca", "8e", 0.3605, 0.6071, 0.599], ["Rh", "8e", 0.1367, 0.5278, 0.0905], ["Ge", "4c", 0.1047, 0.25, 0], ["Ge", "4d", 0.3484, 0.5855, 0.25]], "relaxed_in": "r²SCAN", "starting_structure": "a calculated one from the Alexandria database"}, "ground_state": {"method": "r²SCAN", "program": "dft", "energy_above_hull_meV_per_atom": 0, "magnetic_order": "none"}, "notes_on_the_results": {"notes": ["The plasma frequency is 2.24 eV along b, 1.98 along c and 1.05 along a, with a root mean square of 1.83. On their own k-mesh, these sums have 0.34 states per eV and atom at the Fermi level.", "The resistivity times λ is 33.9 × 10⁻¹⁶ Ω m² along b, 37.4 along c and 104 along a, with a harmonic mean of 45.5."]}, "run_times": {"this_property": ["r²SCAN single point with band energies, 29 runs (28 atoms, 105 k-points): from 42 s (bands at 177 k-points) to 5.5 min (bands at 651 k-points) on 16 vCPUs, summing to 81 min.", "BoltzTraP2, band interpolation and Boltzmann transport, 6 runs (28 atoms, 9 bands): from 2 s (72 irreducible k-points) to 48 s (2,975 irreducible k-points) on 4 vCPUs (AMD EPYC), summing to 67 s.", "BoltzTraP2, band interpolation and Boltzmann transport (28 atoms, 9 bands, 7,820 irreducible k-points): 3.8 min on 32 vCPUs (AMD EPYC).", "Together these used 24 vCPU-hours."]}}